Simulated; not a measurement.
{"formula": "TiMo3", "space_group": "Immm", "property": "Bader charges", "method": {"name": "r²SCAN, with Bader's analysis of the density", "program": "our DFT code", "known_error": "In our tests on over 100 crystals, our DFT code's and VASP's mean charges of an element differed by 0.01 e in the median, and by about 0.3 e at most, in perchlorates, where our DFT code's match a calculation with all the electrons."}, "notes": ["Sites are numbered by element in the order of the structure's list, and are given only where an element's atoms differ by 0.05 e or more.", "A Bader charge is not an oxidation state: in a salt it's usually smaller, and in an alloy it also counts how the atoms share the space.", "Our own script averages the atoms' charges, and gives any maximum of the density on a bond between two like atoms of a non-metal or metalloid to those atoms.", "Electrons between the atoms, as in an electride, count as an atom's unless the density has a maximum there."], "structure": {"cell": {"a": 3.159, "b": 4.413, "c": 8.959}, "sites": [["Ti", "2a", 0, 0, 0], ["Mo", "2c", 0.5, 0.5, 0], ["Mo", "4j", 0.5, 0, 0.2569]], "relaxed_in": "r²SCAN", "starting_structure": "a calculated one from the Materials Project"}, "values": {"mean_charges_e": {"Ti": 1.19, "Mo": -0.4}, "charges_of_unlike_sites_e": {"Mo1": -0.51, "Mo2": -0.34}, "mean_basin_volumes_Å3": {"Ti": 10.1, "Mo": 17.5}}, "ground_state": {"method": "r²SCAN", "program": "our DFT code", "energy_above_hull_meV_per_atom": 7, "magnetic_order": "none"}, "run_times": {"this_property": ["Our DFT code, r²SCAN single point with Bader charges (4 atoms, 3,456 k-points): 35 s on 4 vCPUs (AMD EPYC)."]}}